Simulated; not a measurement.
{"formula": "NaPuVCl6", "space_group": "P-31c", "property": "magnetic ground state among collinear orders", "method": {"name": "r²SCAN+U+rVV10 (U = 1 eV on V)", "program": "dft", "known_error": "On oxides and halides with a U in our tests, it told rightly whether a magnet has a net moment or is an antiferromagnet in 158 of 184, missed measured ordered moments by 0.3 μB on average, and gave an order to 10 of 11 that really have none."}, "notes": ["The moments are spins alone, and a site's is that within a sphere whose radius is about 0.4 of its atom's shortest bond.", "The values with spin–orbit coupling rest on a further run, with no atom moved and the spins started along c. All the others leave it out. A small change in an actinide's spin doesn't show that the coupling matters little.", "A partly filled 5f shell has several states in r²SCAN, and a calculation can end in one that is up to 0.1 eV per atom above the lowest, with another gap and another ranking of the magnetic orders.", "The moments on plutonium are the spins alone, without the orbital moment, which opposes the spin and is usually as large or larger. The real moments on plutonium, and their order, may be quite different, or they may vanish. With five 5f electrons plutonium's real moment is about 1 μB at most, and with six it is zero, so a larger spin here doesn't mean a larger real moment.", "r²SCAN puts the filled 5f levels of plutonium too high and the empty ones too low, so the real gap may be much wider than r²SCAN's, as it was by 1.5 to 2 eV in our tests of three dioxides.", "With spin–orbit coupling a gap in r²SCAN+U+rVV10 is usually too narrow, so it needn't be nearer the real one than the gap without."], "caution": "Some of these results are doubtful; see the notes after them.", "values": {"magnetic_order": "ferrimagnetic", "kind_of_order_is_decided_in_this_method": false, "net_moment_μB_per_formula_unit": 3.0, "magnetisation_T": 0.15, "site_moments_μB": {"Pu": [4.74, -4.69], "V": 2.48}, "with_spin_orbit": {"sizes_of_spin_moments_μB": {"Pu": 4.55, "V": 2.48}, "net_spin_moment_μB_per_formula_unit": 3.0}, "without_it_on_the_same_k_points": {"sizes_of_spin_moments_μB": {"Pu": 4.71, "V": 2.48}, "net_spin_moment_μB_per_formula_unit": 3.0}, "list_of_orders_from_another_structure_or_filling": [{"order": "spins opposed in 1/3 of the Pu–V pairs at 3.79 Å and half at 6.12 Å", "energy_meV_per_magnetic_atom": -31}, {"order": "spins opposed in 1/3 of the Pu–V pairs at 3.79 Å and all at 6.12 Å", "energy_meV_per_magnetic_atom": -31}, {"order": "spins opposed in 1/3 of the Pu–V pairs at 3.79 Å and none at 6.12 Å", "energy_meV_per_magnetic_atom": -31}, {"order": "spins opposed in 2/3 of the Pu–V pairs at 3.79 Å and half at 6.12 Å", "energy_meV_per_magnetic_atom": -26}, {"order": "parallel spins", "energy_meV_per_magnetic_atom": 0}, {"order": "the ground state's order (spins opposed in half of the Pu–V pairs at 3.79 Å and half at 6.12 Å)", "energy_meV_per_magnetic_atom": 55}, {"order": "Pu opposed to V (spins opposed in all of the Pu–V pairs at 3.79 Å and all at 6.12 Å)", "energy_meV_per_magnetic_atom": 110}]}, "structure": {"cell": {"a": 6.651, "c": 11.989}, "sites": [["Na", "2b", 0, 0, 0], ["Pu", "2c", "1/3", "2/3", 0.25], ["V", "2d", "2/3", "1/3", 0.25], ["Cl", "12i", 0.0266, 0.3618, 0.6289]], "relaxed_in": "r²SCAN+U+rVV10 (U = 1 eV on V)", "starting_structure": "a calculated one from the Alexandria database"}, "ground_state": {"method": "r²SCAN+U+rVV10", "program": "dft", "energy_above_hull_meV_per_atom": 38}, "notes_on_the_results": {"notes": ["The lowest orders lie so close that the rougher and the final runs rank them differently, so the kind of order isn't decided.", "By their coarse meshes of k-points, the list's energies can be several meV off.", "Spins are opposed in half of the Pu–V pairs at 3.84 Å.", "This is the lowest state found from 14 collinear starts. The list's distances and energies, per Pu or V atom, are from rougher runs with fewer k-points, on the structure to which parallel spins first relaxed. With the two compared states relaxed and with the full k-points, this state lies 1.7 meV per Pu or V atom below parallel spins. The order that is lowest in the list ends 3.3 meV per Pu or V atom above this one. The list leaves out further states, from −26 up. In the list, the states at +55 and +110 are metals.", "Parallel spins gain 42 meV per Pu or V atom by a distortion that changes the crystal's symmetry, to which an opposed order led, and the comparison allows for that. Much of that gain may come from another filling of the f orbitals, and not from the atoms' moves.", "A distortion to a lower symmetry strains the crystal by up to 0.4% and shifts atoms by up to 0.01 Å, which is averaged out in the structure that is given. Before that averaging, Pu has 6 Cl (4 at 2.72 and 2 at 2.75 Å).", "The list is from before parallel spins gained 42 meV per Pu or V atom, so its differences hold much of that gain, and aren't couplings of the spins."]}}